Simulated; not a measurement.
{"formula": "Mg6AgGa5", "space_group": "Cmmm", "property": "orbital make-up of the electronic states", "method": {"name": "r²SCAN, with Löwdin's projections of the states", "program": "our DFT code", "known_error": "In our tests on 61 crystals, our DFT code and VASP agreed within 0.05 eV on a centre and 1 point on a share nine times in ten, but another choice of orbitals often changes a share by 10 to 60% of itself, and typically moves a centre by 0.1 eV, or by 0.3 for an early metal's d and 0.7 for a metal's p."}, "notes": ["Our DFT code projects the states on free atoms' orbitals, made orthogonal by Löwdin's method, and our own script averages over energy, so counts and shares are approximate.", "A shell's centre is the mean energy of the middle 80% of its filled states, over all its element's atoms, and its marks are the means around their 10% and 90% points. Its count includes its share of the bonds, so a formally empty shell has one too.", "Energies are from the Fermi level, and states are counted down to −12 eV, or −17 for Ga 4s and Ga 4p. A shell may have gaps between its marks, so its centre is a mean and needn't be a level. Weight in a distant band can pull a mark far out, and the centre too.", "Densities of states are of both spins, and are converged to about 5%, except beside narrow peaks and in dips. Those at the Fermi level are averaged over about 0.1 eV, so beside a steep edge they take in its tail.", "The rest of the states lies in shells that aren't named, such as most elements' outer s, or in no orbital, as between the atoms. Most metals' empty p shells aren't projected on, so their neighbours' counts and shares take in part of that weight."], "structure": {"cell": {"a": 4.263, "b": 12.824, "c": 8.061}, "sites": [["Mg", "4k", 0, 0, 0.2511], ["Mg", "8n", 0, 0.3328, 0.2449], ["Ag", "2b", 0.5, 0, 0], ["Ga", "2c", 0.5, 0, 0.5], ["Ga", "4i", 0, 0.1632, 0], ["Ga", "4j", 0, 0.1695, 0.5]], "relaxed_in": "r²SCAN", "starting_structure": "a calculated one from the Alexandria database"}, "values": {"filled_shells": {"Ag 4d": {"electrons_per_atom": 9.8, "centre_eV": -5.51, "lower_mark_eV": -5.9, "upper_mark_eV": -4.6}, "Ga 4s": {"electrons_per_atom": 1.5, "centre_eV": -6.04, "lower_mark_eV": -9.0, "upper_mark_eV": -1.6}, "Ga 4p": {"electrons_per_atom": 2.9, "centre_eV": -3.0, "lower_mark_eV": -7.0, "upper_mark_eV": -0.6}}, "states_at_the_fermi_level_per_eV_per_atom": 0.31, "mean_states_per_eV_per_atom_in_ranges_from_the_fermi_level": {"−1.5 to 0 eV": 0.33, "−0.3 to 0 eV": 0.3, "0 to 0.3 eV": 0.3, "0 to 1.5 eV": 0.33}, "shares_at_the_fermi_level_percent": {"Ga 4p": 57, "Ga 4s": 11, "Ag 4d": 1, "the rest": 30}, "states_at_the_fermi_level_per_eV_per_atom_of_its_element": {"Ag 4d": 0.045, "Ga 4s": 0.084, "Ga 4p": 0.42}}, "ground_state": {"method": "r²SCAN", "program": "our DFT code", "energy_above_hull_meV_per_atom": 49, "magnetic_order": "none"}, "notes_on_the_results": {"notes": ["Within 1.5 eV of the Fermi level the density of states, per eV and atom and averaged over about 0.1 eV, is highest (0.36) at +1.20 eV. Within 1.5 eV of the Fermi level it is lowest (0.28) at +0.05 eV.", "The remaining notes are on the crystal's structure and ground state.", "The crystal's relaxation began in space group P2/m with 12 atoms in the primitive cell, and ended within 0.03 Å of the higher symmetry of space group Cmmm."]}, "run_times": {"this_property": ["Our DFT code, r²SCAN single point with density of states (12 atoms, 405 k-points, 2,048-point k-mesh for the density of states): 44 s on 16 vCPUs (AMD EPYC)."]}}